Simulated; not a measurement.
{"formula": "KCaPuCl6", "space_group": "P-31c", "property": "magnetic ground state among collinear orders", "method": {"name": "r²SCAN+rVV10", "program": "dft", "known_error": "On compounds of Ce, Yb and the actinides in our tests, it told rightly whether a magnet has a net moment or is an antiferromagnet in 29 of 41, and gave moments to 30 of 43 that have no magnetic order."}, "notes": ["The moments are spins alone, and a site's is that within a sphere whose radius is about 0.4 of its atom's shortest bond.", "The values with spin–orbit coupling rest on a further run, with no atom moved and the spins started along c. All the others leave it out. A small change in an actinide's spin doesn't show that the coupling matters little.", "A partly filled 5f shell has several states in r²SCAN, and a calculation can end in one that is up to 0.1 eV per atom above the lowest, with another gap and another ranking of the magnetic orders.", "The moments on plutonium are the spins alone, without the orbital moment, which opposes the spin and is usually as large or larger. The real moments on plutonium, and their order, may be quite different, or they may vanish. With five 5f electrons plutonium's real moment is about 1 μB at most, and with six it is zero, so a larger spin here doesn't mean a larger real moment.", "r²SCAN puts the filled 5f levels of plutonium too high and the empty ones too low, so the real gap may be much wider than r²SCAN's, as it was by 1.5 to 2 eV in our tests of three dioxides.", "With spin–orbit coupling a gap in r²SCAN+rVV10 is usually too narrow, so it needn't be nearer the real one than the gap without."], "caution": "Some of these results are doubtful; see the notes after them.", "structure": {"cell": {"a": 7.148, "c": 12.701}, "sites": [["K", "2b", 0, 0, 0], ["Ca", "2c", "1/3", "2/3", 0.25], ["Pu", "2d", "2/3", "1/3", 0.25], ["Cl", "12i", 0, 0.3649, 0.632]], "relaxed_in": "r²SCAN+rVV10", "starting_structure": "a calculated one from the Alexandria database"}, "values": {"magnetic_order": "ferromagnetic", "kind_of_order_is_decided_in_this_method": false, "net_moment_μB_per_formula_unit": 5.0, "magnetisation_T": 0.21, "site_moments_μB": {"Pu": 4.71}, "with_spin_orbit": {"sizes_of_spin_moments_μB": {"Pu": 4.55}, "net_spin_moment_μB_per_formula_unit": 4.86}, "without_it_on_the_same_k_points": {"sizes_of_spin_moments_μB": {"Pu": 4.71}, "net_spin_moment_μB_per_formula_unit": 5.0}, "list_of_orders_from_another_structure_or_filling": [{"order": "parallel spins", "energy_meV_per_magnetic_atom": 0}, {"order": "spins opposed in all of the Pu–Pu pairs at 7.14 Å and all at 7.56 Å", "energy_meV_per_magnetic_atom": 0.0}, {"order": "spins opposed in all of the Pu–Pu pairs at 7.14 Å and none at 7.56 Å", "energy_meV_per_magnetic_atom": 0.1}, {"order": "spins opposed in half of the Pu–Pu pairs at 7.14 Å and all at 7.56 Å", "energy_meV_per_magnetic_atom": 0.2}]}, "ground_state": {"method": "r²SCAN+rVV10", "program": "dft", "energy_above_hull_meV_per_atom": 48}, "notes_on_the_results": {"notes": ["By their coarse meshes of k-points, the list's energies can be several meV off.", "The runs in the list of orders had another structure, spin state or filling of the orbitals than the ground state, so their energies don't measure the coupling of its spins.", "The magnetic order is undecided, since the lowest states are too close to rank with confidence. One of them has opposed spins and no net moment, and the values are for another. The spins lie 7.1 Å or more apart and hardly couple, so they would be paramagnetic at all but the lowest temperatures.", "This is the lowest state found from 14 collinear starts. The list's distances and energies, per Pu, are from rougher runs with fewer k-points, on one structure close to the final one. With the two compared states relaxed and with the full k-points, the best other state (spins opposed in none of the pairs at 7.14 Å and all at 7.56 Å) lies within 0.1 meV per Pu of it. The list leaves out further states, from +0.3 up.", "Parallel spins gain 285 meV per Pu on leaving the crystal's symmetry, under which the electrons share a degenerate level's orbitals equally. That comes from filling some of those orbitals rather than others, together with the distortion, and mostly from the filling if the atoms hardly move.", "Spin–orbit coupling, which the search of orders leaves out, splits an f shell's levels by itself, so the real crystal may gain nothing by distorting.", "A distortion to a lower symmetry strains the crystal by up to 0.4% and shifts atoms by up to 0.02 Å, which is averaged out in the structure that is given."]}}